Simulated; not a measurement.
{"formula": "ZnIn3AsSe4", "space_group": "P1", "property": "infrared spectrum", "method": {"name": "r²SCAN+rVV10, from the harmonic vibrations at Γ and the Born charges, with the response to a field in r²SCAN", "program": "dft", "known_error": "In our tests of r²SCAN on 200 measured infrared and Raman lines of 41 crystals, half of the frequencies were within 1.6% and nine in ten within 7%, soft ones worst, but no intensity was compared with a measurement."}, "notes": ["By symmetry, the optical modes are 24A, seen in both Raman and infrared spectra.", "Only a few kinds of bond are examined in naming a mode's motion, so it may also stretch others.", "The lines are at their harmonic, transverse frequencies. Stability away from Γ wasn't calculated. Intensities are areas, averaged over directions and for a mole of the formula as it's written. A relative one has the largest as 100. Only the main shares of the kinetic energy are given.", "The remaining notes are on the crystal's structure and ground state.", "The gap in r²SCAN+rVV10 is typically 20 to 30% too narrow, by our tests."], "caution": "Some of these results are doubtful; see the notes after them.", "values": {"infrared_active_lines": 24, "strongest_line_cm-1": 193, "its_intensity_km_per_mol": 288, "total_intensity_km_per_mol": 1621, "highest_polar_longitudinal_frequency_cm-1": 245, "lines": [{"frequency_cm-1": 62, "symmetry": "A", "relative_intensity": 0, "raman_active": true, "kinetic_energy": "In 61%, Se 29%"}, {"frequency_cm-1": 66, "symmetry": "A", "relative_intensity": 0, "raman_active": true, "kinetic_energy": "In 50%, Se 32%, Zn 16%"}, {"frequency_cm-1": 71, "symmetry": "A", "relative_intensity": 2, "raman_active": true, "kinetic_energy": "In 50%, Se 33%"}, {"frequency_cm-1": 73, "symmetry": "A", "relative_intensity": 3, "raman_active": true, "kinetic_energy": "In 40%, Se 36%"}, {"frequency_cm-1": 80, "symmetry": "A", "relative_intensity": 4, "raman_active": true, "kinetic_energy": "In 45%, Se 35%"}, {"frequency_cm-1": 82, "symmetry": "A", "relative_intensity": 4, "raman_active": true, "kinetic_energy": "In 53%, Se 33%"}, {"frequency_cm-1": 87, "symmetry": "A", "relative_intensity": 2, "raman_active": true, "kinetic_energy": "In 38%, Se 37%, Zn 24%"}, {"frequency_cm-1": 89, "symmetry": "A", "relative_intensity": 4, "raman_active": true, "kinetic_energy": "Se 41%, In 40%"}, {"frequency_cm-1": 114, "symmetry": "A", "relative_intensity": 0, "raman_active": true, "kinetic_energy": "Se 77%"}, {"frequency_cm-1": 163, "symmetry": "A", "relative_intensity": 7, "raman_active": true, "kinetic_energy": "Se 70%, In 17%"}, {"frequency_cm-1": 171, "symmetry": "A", "relative_intensity": 2, "raman_active": true, "kinetic_energy": "Se 72%"}, {"frequency_cm-1": 172, "symmetry": "A", "relative_intensity": 8, "raman_active": true, "kinetic_energy": "Se 59%, In 24%"}, {"frequency_cm-1": 174, "symmetry": "A", "relative_intensity": 6, "raman_active": true, "kinetic_energy": "Se 42%, In 33%, Zn 22%"}, {"frequency_cm-1": 187, "symmetry": "A", "relative_intensity": 100, "raman_active": true, "kinetic_energy": "Se 53%, Zn 26%, In 19%", "motion": "stretches Zn–Se"}, {"frequency_cm-1": 193, "symmetry": "A", "relative_intensity": 100, "raman_active": true, "kinetic_energy": "Se 62%, In 34%"}, {"frequency_cm-1": 197, "symmetry": "A", "relative_intensity": 69, "raman_active": true, "kinetic_energy": "Se 57%, In 25%, Zn 17%"}, {"frequency_cm-1": 200, "symmetry": "A", "relative_intensity": 64, "raman_active": true, "kinetic_energy": "Se 55%, In 41%"}, {"frequency_cm-1": 201, "symmetry": "A", "relative_intensity": 20, "raman_active": true, "kinetic_energy": "Se 53%, In 28%, Zn 19%"}, {"frequency_cm-1": 204, "symmetry": "A", "relative_intensity": 70, "raman_active": true, "kinetic_energy": "Se 57%, Zn 21%, In 20%", "motion": "stretches Zn–Se"}, {"frequency_cm-1": 207, "symmetry": "A", "relative_intensity": 26, "raman_active": true, "kinetic_energy": "Se 50%, In 37%"}, {"frequency_cm-1": 214, "symmetry": "A", "relative_intensity": 7, "raman_active": true, "kinetic_energy": "Se 69%, In 25%"}, {"frequency_cm-1": 228, "symmetry": "A", "relative_intensity": 20, "raman_active": true, "kinetic_energy": "As 62%, In 30%"}, {"frequency_cm-1": 232, "symmetry": "A", "relative_intensity": 17, "raman_active": true, "kinetic_energy": "As 58%, In 28%"}, {"frequency_cm-1": 234, "symmetry": "A", "relative_intensity": 28, "raman_active": true, "kinetic_energy": "As 58%, Zn 21%", "motion": "stretches Zn–As"}]}, "structure": {"cell": {"a": 5.804, "b": 7.1, "c": 7.135, "alpha": 80.23, "beta": 66.01, "gamma": 66.07}, "sites": [["Zn", "1a", 0, 0, 0], ["In", "1a", 0.4169, 0.3847, 0.8057], ["In", "1a", 0.6292, 0.5931, 0.1942], ["In", "1a", 0.823, 0.7948, 0.5971], ["As", "1a", 0.4395, 0.711, 0.9032], ["Se", "1a", 0.0752, 0.2676, 0.1227], ["Se", "1a", 0.2693, 0.462, 0.488], ["Se", "1a", 0.6455, 0.9208, 0.2978], ["Se", "1a", 0.9034, 0.0997, 0.6841]], "relaxed_in": "r²SCAN+rVV10", "starting_structure": "a calculated one from the Materials Project"}, "ground_state": {"method": "r²SCAN+rVV10", "program": "dft", "energy_above_hull_meV_per_atom": 6, "magnetic_order": "none"}, "notes_on_the_results": {"notes": ["The second strongest line, at 187 cm⁻¹, is 100% as strong as the strongest, so a small error could make them change places.", "The Born charges, as means over directions and each element's atoms, are 2.04 for Zn, 2.72 for In, −1.78 for As and −2.11 for Se. A line's dipole needn't follow from the mean Born charges, since their principal values run from −2.75 to −1.12 for Se."]}, "run_times": {"this_property": ["r²SCAN+rVV10 finite-difference Γ-point phonons with their ground state (9 atoms, 120 k-points): 15 s on one H100 GPU.", "r²SCAN DFPT permittivity and Born charges with their ground state (9 atoms, 120 k-points, 336-point k-mesh for the density and further k-points of its own for the field's response): 2.0 min on 16 vCPUs (AMD EPYC).", "Together these used 33 vCPU-minutes and 15 s of an H100."]}}